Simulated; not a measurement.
{"formula": "BaSrTi2O6", "space_group": "I4mm", "property": "point defect", "of": {"defect": "O vacancy", "site": ["O", "4b", 0, 0.5, 0.0125]}, "method": {"name": "DD-RSH-CAM supercell at one k-point, with the atoms relaxed from where r²SCAN left them after a search in PBEsol, and corrected for its size, with r²SCAN's changes of energy in a larger supercell of 130 atoms", "program": "Our DFT code for the hybrid's energies, with VASP 6.6.1 for the search and the defect's orbitals, our DFT code for the band gap and the permittivities, and pydefect 0.10.1 for the correction", "known_error": "Seven anion vacancies' levels were 0.2 eV from measured ones on average; those tests had no larger supercell and no relaxation in the hybrid. Those checks against measurement, and any on this hybrid's levels in the notes, took its energies from VASP, and weren't repeated with our DFT code's, which are used here."}, "notes": ["An element's sites are numbered in the order in which the structure lists them.", "The remaining notes are on the crystal's structure and ground state.", "The gap in r²SCAN is typically 20 to 30% too narrow, by our tests."], "caution": "Some of these results are doubtful; see the notes after them.", "values": {"host_band_gap_eV": 4.41, "stable_charges": [2, 1, 0], "further_charges_may_be_stable": true, "transition_levels": [{"charges": "+2/+1", "above_valence_band_eV": 3.86, "below_conduction_band_eV": 0.55}, {"charges": "+1/0", "above_valence_band_eV": null, "below_conduction_band_eV": null}], "capture_of_a_carrier": {"charge_before": 1, "captures": "hole", "zero_phonon_line_eV": 3.86, "relaxation_energy_eV": 1.01, "mean_phonon_energy_meV": 88, "huang_rhys_factor": null, "classical_barrier_to_nonradiative_capture_eV": null, "emission_peak_if_radiative_eV": 2.85, "emission_width_at_300_K_eV": 0.73}}, "structure": {"cell": {"a": 5.574, "c": 8.021}, "sites": [["Ba", "2a", 0, 0, 0], ["Sr", "2a", 0, 0, 0.4944], ["Ti", "4b", 0, 0.5, 0.2428], ["O", "4b", 0, 0.5, 0.0125], ["O", "8c", 0.2489, 0.2489, 0.2593]], "relaxed_in": "r²SCAN", "starting_structure": "an ordered model of a disordered alloy, made by putting other elements into a structure from the Materials Project or the Crystallography Open Database and relaxing it with the learned potential PET-OMat"}, "ground_state": {"method": "r²SCAN", "program": "our DFT code", "energy_above_hull_meV_per_atom": 10, "magnetic_order": "none"}, "notes_on_the_results": {"notes": ["By its imaginary polar vibration the perfect crystal would distort at 0 K, and these numbers are for the undistorted form.", "Charges from +2 to 0 were calculated, in a supercell of 60 atoms whose images lie 9.7 Å apart. There, at one mean-value k-point, away from Γ, VASP relaxed twelve defect structures with PBEsol, and then, with r²SCAN, the best at each charge that the defect held. A relaxation stops, often at its first step in the second functional, once it is predicted to gain under 4 meV more in the first or 8 meV in the second, and that gain is counted. One that runs out of steps may have up to 50 meV left. The size correction (after Kumagai and Oba) uses a static permittivity taken as 36 to over 200 by axis. In our DFT code's perturbation theory with r²SCAN a polar vibration is imaginary, at 93i cm⁻¹, so the crystal has no static permittivity of its own, and that vibration is taken as real and very soft. Each of two sites of O had its own search through the charges. The numbers here are for the site O1, on which the defect costs least in r²SCAN, to within 0.1 eV, in mid-gap.", "VASP then relaxed the perfect cell and two of the defect's structures in DD-RSH-CAM, on the same lattice. The perfect cell's atoms moved by up to 0.04 Å, which gained 0.15 eV, and the defect's structures were given the same moves beforehand. The valence-band top is the perfect cell's highest level, moved by r²SCAN's step from its k-point to the true top. The gap of 4.41 eV is DD-RSH-CAM's by our DFT code on r²SCAN's structure, plus the 0.11 eV by which relaxing widened it at the cell's k-point. DD-RSH-CAM's share of exact exchange falls from 100% at short range to 18% at long range, which is the inverse of the crystal's electronic permittivity, and is half way between at 0.3 Å. Where a band edge is made of d levels whose shell isn't full, DD-RSH-CAM's gap can be far too wide: by 1 to 3 eV in the monoxides from MnO to NiO (Liu et al., 2020, J. Phys.: Condens. Matter 32, 015502). In our tests it is 0.7 eV too wide in TiO₂, whose shell is empty, and in LiCoO₂, whose cobalt has no moment, it is 6.5 eV where HSE06 gives 4.2. Our DFT code then relaxed each of VASP's DD-RSH-CAM supercells further, with its own PAW files, starting from VASP's spins, and sought no other spin. The hybrid's structures, energies and forces, the potentials for its size corrections and the perfect cell's moves, gain and levels are all our DFT code's. VASP's runs give only the shapes and heights of the defect's orbitals, which decide whether a state counts, and the atoms' shares of the spin.", "With r²SCAN, VASP also relaxed the states that are stable or nearly so in a larger supercell, of 130 atoms whose images lie 12.5 Å apart, and corrected them likewise. That changed their energies by −0.06 eV at +2. DD-RSH-CAM wasn't run in that cell, and its energies at those charges are given the same changes.", "As the Fermi level rises through the gap, the defect's charge goes from +2 to +1, then 0. (+2/+1) lies 3.86 eV above the valence-band top and 0.55 eV below the conduction-band bottom. (+1/0) isn't settled: at a charge of 0, a further electron may well be held like the one before it, but this method can't show by how much. It isn't known whether the defect can turn negative.", "Counting from the valence-band top, the study from r²SCAN's energies, in HSE06's gap of 3.3 eV, has (+2/+1) shallow, under 0.01 eV from the conduction-band bottom by a hydrogen-like model; (+1/0) shallow, under 0.01 eV from the conduction-band bottom by a hydrogen-like model.", "At a charge of +2, its nearest Ti (at first 1.78 Å away) moves about 0.4 Å outwards. At a charge of +1, with one unpaired electron and 92% of the atoms' spin on one Ti, its nearest Ti (at first 1.78 Å away) moves about 0.35 Å outwards.", "At a charge of +1 the defect can capture a hole from the valence-band top, which frees 3.86 eV. The atoms then move, and give 1.01 eV to phonons, so the emission peaks at 2.85 eV. Of that relaxation, 0.26 eV is the correction for the cell's size, mostly for the ions' polarisation beyond it. The motion and its forces are only those within the cell. By the forces that set off that motion, the phonons' mean energy is 88 meV. That makes the band 0.70 eV wide at half its height in the cold, and 0.73 eV at 300 K. The classical barrier to capture and the Huang–Rhys factor are too sensitive to the small forces that were left on the initial structure to be given. Any error in DD-RSH-CAM's gap passes into these energies. Stiff modes rule the phonons' mean energy, so a Huang–Rhys factor made from it would be a lower bound. This hybrid's light wasn't checked against measurement.", "The levels on the other site are only for information, and are from r²SCAN's energies in the first supercell, counted from HSE06's valence-band top. On O2 it costs 0.15 eV more in mid-gap, and has (+2/+1) shallow, under 0.01 eV from the conduction-band bottom by a hydrogen-like model; (+1/0) shallow, under 0.01 eV from the conduction-band bottom by a hydrogen-like model."]}, "run_times": {"this_property": ["Our DFT code, r²SCAN DFPT permittivity and Born charges with their ground state (10 atoms, 5×5×5 k-mesh, 5×5×5 k-mesh for the density and further k-points of its own for the field's response): 9 s on 16 vCPUs (AMD EPYC).", "Our DFT code, RPA@r²SCAN dielectric matrix at one q-point with its ground state (10 atoms, 4 k-points, 1,118 empty bands, 150 eV screening cutoff): 9 s on 16 vCPUs (AMD EPYC).", "Our DFT code, DD-RSH-CAM single point (10 atoms, 75 k-points): 18 s on 16 vCPUs (AMD EPYC).", "Our DFT code, DD-RSH-CAM's screened stand-in single point with band energies (10 atoms, 75 k-points, bands at 3 k-points): 30 s on 16 vCPUs (AMD EPYC).", "Our DFT code, r²SCAN single point, 2 runs (10 atoms): 4 s (75 k-points) and 12 s (7×7×7 k-mesh) on 4 vCPUs (AMD EPYC).", "Our DFT code, HSE06 single point with band energies (10 atoms, 75 k-points, bands at 3 k-points): 33 s on 16 vCPUs (AMD EPYC).", "Our DFT code, r²SCAN single point with band energies (10 atoms, 6×6×6 k-mesh, bands at 4 k-points): 10 s on 4 vCPUs (AMD EPYC).", "Our DFT code, r²SCAN DFPT Γ-point phonons, permittivity and Born charges with their ground state (10 atoms, 5×5×5 k-mesh, 5×5×5 k-mesh for the density and further k-points of its own for the field's response): 17 s on 16 vCPUs (AMD EPYC).", "pydefect, finite-size charge corrections, 21 runs: 2 to 4 s each on 4 vCPUs, summing to 54 s.", "Our DFT code, DD-RSH-CAM single point of a supercell, 2 runs (1 k-point): 89 s (59 atoms) and 2.6 min (60 atoms) on 4 vCPUs (Intel Xeon).", "Our DFT code, DD-RSH-CAM further relaxation of a supercell's atoms, 3 runs (1 k-point): from 15 min (60 atoms, 5 steps) to 1.7 h (59 atoms, spin-polarised, 13 steps) on 4 vCPUs (Intel Xeon), summing to 2.4 h.", "Its runs, timed or not, include those on the perfect crystal, and the semilocal search for the defect's structures."]}}